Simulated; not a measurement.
{"formula": "PuCl6", "space_group": "R-3", "property": "band gap", "method": {"name": "HSE06, without phonons or spin–orbit coupling", "program": "dft", "known_error": "We have no test on such magnets, and in our tests on four magnetic dioxides of actinides HSE06 missed the measured gap by 0.3 eV on average."}, "notes": ["The least direct gap is taken within one spin.", "HSE06's band edges were sought on its k-mesh, at points where the ground state's bands lie at or near their edges, and where its own levels pointed to a narrower gap. So a place that symmetry doesn't fix is usually taken from those bands, and is only rough.", "Spin–orbit coupling, which is left out, splits a partly filled f shell, and may change this gap markedly.", "Coordinates of k are in the reciprocal axes of the conventional cell.", "The remaining notes are on the crystal's structure and ground state.", "A partly filled 5f shell has several states in r²SCAN, and a calculation can end in one that is up to 0.1 eV per atom above the lowest, with another gap and another ranking of the magnetic orders.", "r²SCAN puts the filled 5f levels of plutonium too high and the empty ones too low, so the real gap may be much wider than r²SCAN's, as it was by 1.5 to 2 eV in our tests of three dioxides.", "r²SCAN+rVV10 can choose the wrong magnetic order, or give one to a crystal that really has none."], "caution": "The crystal's structure or ground state is in some doubt; see the notes after the results.", "values": {"band_gap_eV": 1.69, "gap_type": "indirect", "valence_top_at": "near k = (0.34, 0.32, 0.18)", "conduction_bottom_at": "zone-boundary point k = (0.5, 0, 0.5)", "least_direct_gap_eV": 1.74, "least_direct_gap_at": "zone-boundary point k = (0, 0.5, 1)", "band_gap_with_spin_orbit_eV": null}, "structure": {"cell": {"a": 6.248, "c": 17.337}, "sites": [["Pu", "3a", 0, 0, 0], ["Cl", "18f", -0.0047, 0.3163, 0.9175]], "relaxed_in": "r²SCAN+rVV10", "starting_structure": "a calculated one, made by putting other elements into a structure from the Materials Project or the Crystallography Open Database and relaxing it with the learned potential PET-OMat"}, "ground_state": {"method": "r²SCAN+rVV10", "program": "dft", "energy_above_hull_meV_per_atom": 157, "band_gap_eV": 0.63, "band_gap_with_spin_orbit_eV": 0.5, "magnetic_order": "ferromagnetic", "kind_of_order_is_decided_in_this_method": false}, "notes_on_the_results": {"notes": ["Both edges belong to the majority spin.", "HSE06 with spin–orbit coupling isn't set up here for magnets. The change that the coupling makes in r²SCAN+rVV10 would leave a gap of 1.56 eV, but what it does to this partly filled shell there needn't hold in HSE06.", "The remaining notes are on the crystal's structure and ground state.", "The ground state's moments on plutonium are the spins alone, without the orbital moments that spin–orbit coupling brings. The real moments on plutonium, and their order, may be quite different, or they may vanish.", "The magnetic order is undecided, since the lowest states are too close to rank with confidence.", "The gap depends on the order: in r²SCAN+rVV10 and on the same k-points, another state, with opposed spins and no net moment, has a gap that is 0.08 eV wider.", "A run with spin–orbit coupling can settle in several states, so it was started both afresh and from the saved density of a run without the coupling. The start from the density gives the values with the coupling, since it ended 88 meV per Pu atom below the fresh start, which had no gap, or one under 0.05 eV. These starts can't rule out a still lower state. Each run that read the density was on the DFT code, and its time includes a repeat of the run that saved it."]}, "run_times": {"this_property": ["HSE06 single point with band energies (7 atoms, 50 k-points, bands at 4 k-points, spin-polarised): 2.5 min on 16 vCPUs (Intel Xeon).", "PBEsol+U single point, 7 runs (7 atoms, 16 k-points, spin-polarised): 6 to 60 s each on 4 vCPUs (Intel Xeon), summing to 4.5 min.", "PBEsol+U search for the lowest filling of the orbitals (7 atoms, 16 k-points, spin-polarised, light settings): 1.8 min on 4 vCPUs (Intel Xeon).", "HSE06 single point (7 atoms, 50 k-points, spin-polarised): 71 s on 16 vCPUs (Intel Xeon).", "Together these used 84 vCPU-minutes."]}}